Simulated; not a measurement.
{"formula": "Pb0.867Ru0.133Te", "space_group": "Fm-3m", "property": "random alloy", "of": {"alloy": "Pb1-xRuxTe", "x": 0.133}, "method": {"name": "r²SCAN+rVV10 on a special quasirandom cell of 60 atoms, at 0 K and without the entropy of mixing", "program": "The DFT code, and icet 4.0 for the arrangement", "known_error": "We have no test on such alloys, and in our tests on seven alloys with a gap and no moments, whose interaction parameters were between 0 and 0.25 eV, those lay 0.03 eV from measured or fitted values on average, usually above."}, "notes": ["The cell holds only 4 Ru atoms, so it is a rough stand-in for a random alloy.", "The distances are means over each shared site's 6 nearest atoms.", "The formation energy is relative to fcc Pb, hcp Ru and trigonal Te."], "caution": "Some of these results are doubtful; see the notes after them.", "values": {"mixing_energy_meV_per_atom": 43.9, "interaction_parameter_eV_per_shared_site": 0.759, "formation_energy_eV_per_atom": -0.322, "net_spin_moment_μB_per_atom": 0.0, "density_g_per_cm3": 8.29, "volume_Å3_per_atom": 32.12, "volume_above_vegards_law_percent": 0.6, "mean_nearest_neighbour_distances_Å": {"Pb–Te": 3.25, "Ru–Te": 2.82}}, "structure": {"cell": {"a": 6.358}, "sites": [[{"Pb": 0.867, "Ru": 0.133}, "4a", 0, 0, 0], ["Te", "4b", 0.5, 0.5, 0.5]], "relaxed_in": "r²SCAN+rVV10", "starting_structure": "one between the relaxed PbTe and RuTe, both begun in the structure of PbTe, which is a measured one from the Crystallography Open Database"}, "ground_state": {"method": "r²SCAN+rVV10", "program": "dft", "energy_above_hull_meV_per_atom": 144}, "notes_on_the_results": {"notes": ["Those differ slightly, which adds to the error of any difference between the runs, and can by itself fail a check.", "The cell has no gap in r²SCAN+rVV10, so HSE06 wasn't run.", "By a learned potential, RuTe would distort in this structure and gain 296 meV per atom. Its energy and volume leave that out, while the alloy's cell was free to distort, so the mixing energy may be too low, and the departure from Vegard's law may be the distortion's.", "Among measured and predicted phases the hull is of PbTe (Fm-3m), RuTe2 (Pnnm) and Ru, and lies 100 meV per atom below the end members in this structure, from which the mixing energy is taken.", "Neither end member was found to have moments, and the cell was started with parallel spins on Ru. Another cell, which was started without spin, gave a mixing energy of 44.2 meV per atom, at x = 0.133. No other start was tried, so a lower state may exist.", "The cell ended with next to no moment.", "The structure is the supercell's average, in PbTe's symmetry, and the atoms lie up to 0.80 Å from its sites. A learned potential took the relaxation's first steps, and DFT finished it."]}, "run_times": {"this_property": ["r²SCAN+rVV10 single point, 3 runs (2 atoms): from 5 s (5×5×5 k-mesh, spin-polarised) to 10 s (8×8×8 k-mesh) on 4 vCPUs (Intel Xeon), summing to 20 s.", "r²SCAN+rVV10 relaxation (2 atoms, 5×5×5 k-mesh, 5 steps): 11 s on 4 vCPUs (Intel Xeon).", "r²SCAN+rVV10 single point with band energies, 2 runs (2 atoms, 5×5×5 k-mesh): 6 s (bands at 13 k-points) and 7 s (bands at 47 k-points) on 4 vCPUs (Intel Xeon).", "r²SCAN+rVV10+SOC single point with band energies, 2 runs (2 atoms, 5×5×5 k-mesh): 5 s (with a search for the band edges over many further k-points) and 10 s (bands at 9 k-points) on 4 vCPUs (Intel Xeon).", "The learned potential PET-MAD, first guess at the structure, which DFT may not use (2 atoms): 10 s on 4 vCPUs (AMD EPYC).", "r²SCAN+rVV10 single point, 9 runs: from 4 s (2 atoms, 11×11×11 k-mesh, light settings) to 25 s (2 atoms, 1,800 k-points) on 4 vCPUs, summing to 69 s.", "r²SCAN+rVV10 single point, 3 runs: from 13 s (2 atoms, 1,800 k-points) to 13 min (60 atoms, 60 k-points, spin-polarised) on 16 vCPUs (AMD EPYC), summing to 17 min.", "r²SCAN+rVV10 relaxation, 7 runs (2 atoms): from 6 s (1,024 k-points, spin-polarised, 2 steps) to 13 s (8×8×8 k-mesh, spin-polarised, 9 steps) on 4 vCPUs (AMD EPYC), summing to 73 s.", "r²SCAN+rVV10 relaxation, 3 runs (60 atoms, 3×3×3 k-mesh, 6 steps): from 4.4 min to 13 min (spin-polarised) on 16 vCPUs (AMD EPYC), summing to 29 min.", "r²SCAN+rVV10 single point (2 atoms, 5×5×5 k-mesh, spin-polarised): 10 s on 4 vCPUs (AMD EPYC).", "r²SCAN+rVV10 single point with band energies (2 atoms, 10×10×10 k-mesh, bands at 177 k-points): 5 s on 4 vCPUs (Intel Xeon).", "r²SCAN+rVV10 single point with band energies, 2 runs (60 atoms, 18 k-points): 3.1 min (bands at 37 k-points) and 5.0 min (bands at 38 k-points) on 16 vCPUs (AMD EPYC).", "The learned potential PET-OMat, relaxations of the shaken end members, with the choice of their supercell (60 atoms): 1.8 min on 4 vCPUs (AMD EPYC).", "icet and the learned potential PET-OMat, search for a special quasirandom structure, and its relaxation to start DFT from (60 atoms): 97 s on 4 vCPUs (AMD EPYC).", "Together these used 15 vCPU-hours.", "Of these, the runs added for a random alloy's supercell (methods run: r²SCAN+rVV10, a learned potential) used 15 vCPU-hours.", "A calculation may also rest on runs that weren't added for it.", "Its runs, timed or not, include those on its pure end members."]}}